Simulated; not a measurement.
{"formula": "C5H12MnN2O9", "space_group": "P-1", "property": "band gap", "method": {"name": "HSE06, without phonons or spin–orbit coupling", "program": "dft", "known_error": "In our tests on eight chalcogenides of divalent manganese, HSE06 missed the measured gap by 0.3 eV on average, and was about 1 eV too narrow in the one oxide."}, "notes": ["The least direct gap is taken within one spin.", "Excitations within a partly filled d shell can absorb light far below this gap.", "Coordinates of k are in the reciprocal axes of the conventional cell.", "The remaining notes are on the crystal's structure and ground state.", "r²SCAN+U+rVV10 can choose the wrong magnetic order, or give one to a crystal that really has none."], "caution": "The crystal's structure or ground state is in some doubt; see the notes after the results.", "structure": {"cell": {"a": 7.214, "b": 7.044, "c": 11.92, "alpha": 104.99, "beta": 92.92, "gamma": 112.78}, "sites": [["N", "2i", 0.2004, 0.2746, 0.6711], ["N", "2i", 0.2369, 0.3182, 0.5712], ["H", "2i", 0.0762, 0.7269, 0.8138], ["H", "2i", 0.1478, 0.6848, 0.9294], ["H", "2i", 0.2621, 0.8564, 0.4535], ["H", "2i", 0.2437, 0.4262, 0.9364], ["H", "2i", 0.3229, 0.2937, 0.729], ["H", "2i", 0.3453, 0.5861, 0.0615], ["H", "2i", 0.3502, 0.0991, 0.1281], ["H", "2i", 0.3297, 0.5198, 0.2403], ["H", "2i", 0.3258, 0.7714, 0.6172], ["H", "2i", 0.3752, 0.7514, 0.2344], ["H", "2i", 0.4523, 0.2645, 0.0556], ["H", "2i", 0.4363, 0.1096, 0.3475], ["Mn", "1a", 0, 0, 0], ["Mn", "1h", 0.5, 0.5, 0.5], ["C", "2i", -0.0013, 0.1999, 0.6765], ["C", "2i", 0.0557, 0.2719, 0.5091], ["C", "2i", 0.0569, 0.3081, 0.3914], ["C", "2i", 0.0795, 0.8651, 0.2215], ["C", "2i", 0.1006, 0.8046, 0.4276], ["O", "2i", 0.0496, 0.1517, 0.8602], ["O", "2i", 0.0475, 0.7231, 0.8934], ["O", "2i", 0.1096, 0.7423, 0.6717], ["O", "2i", 0.231, 0.3879, 0.3624], ["O", "2i", 0.2697, 0.9343, 0.223], ["O", "2i", 0.3181, 0.5796, 0.9785], ["O", "2i", 0.3232, 0.1726, 0.0744], ["O", "2i", 0.4229, 0.6364, 0.2137], ["O", "2i", 0.4544, 0.7882, 0.5865]], "relaxed_in": "r²SCAN+U+rVV10 (U = 1.7 eV on Mn)", "starting_structure": "a measured one from the Crystallography Open Database"}, "values": {"band_gap_eV": 3.69, "gap_type": "between opposite spins", "valence_top_at": "zone-boundary point k = (0.5, −0.5, 0.5)", "conduction_bottom_at": "zone-boundary point k = (0, 0.5, 0)", "least_direct_gap_eV": 3.74, "least_direct_gap_at": "zone-boundary point k = (0, 0.5, 0)", "sizes_of_the_largest_moments_within_atomic_spheres_μB": {"Mn": 4.31}}, "ground_state": {"method": "r²SCAN+U+rVV10", "program": "dft", "energy_above_hull_meV_per_atom": 111, "band_gap_eV": 2.55, "magnetic_order": "ferrimagnetic", "kind_of_order_is_decided_in_this_method": false}, "notes_on_the_results": {"notes": ["The valence top is in the spin of the negative moments, and the conduction bottom in the other.", "The remaining notes are on the crystal's structure and ground state.", "Its volume ends 7% smaller than in the measured structure from which it began. The calculation leaves out thermal and zero-point expansion.", "The magnetic order is undecided, since the lowest states are too close to rank with confidence. Its opposed Mn moments are equal, as in an antiferromagnet, and it counts as ferrimagnetic only because no symmetry relates their sites."]}, "run_times": {"this_property": ["HSE06 single point with band energies (58 atoms, 18 k-points, bands at 7 k-points, spin-polarised): 70 s on 32 vCPUs (AMD EPYC)."]}}